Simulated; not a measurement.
{"formula": "Sn(SeO3)2", "space_group": "P2_1/c", "property": "Seebeck coefficient against doping and temperature", "of": {"carriers": "holes"}, "method": {"name": "Boltzmann equation at a constant relaxation time, on HSE06's bands with spin–orbit coupling, as our own script fitted them to its levels and r²SCAN's", "program": "The DFT code and BoltzTraP2 26.3.1", "known_error": "In our only tests with gaps over 1 eV in r²SCAN, on three oxides and TiCoSb, whose gaps reach 2.2 eV, it fell short of all 14 measured coefficients, typically by a third. Our checks add no k-points between the lines that a note describes, so a value can occasionally be off by several times what they show, above all where many bands cross near an edge, as in a supercell."}, "notes": ["Each mass is that of one parabolic band with as many holes and the same conductivity or Seebeck coefficient.", "The values without an axis are for grains of all orientations side by side. In so low a symmetry the axes are the conductivity's principal ones, which are found anew at each doping and temperature.", "While one sign of carrier conducts, the coefficient depends on how the relaxation time changes with energy, and not on its length. The second set of values has scattering in proportion to the density of states, which in doped crystals missed measurements by more, nearly always falling short, and sometimes had the wrong sign.", "Doping only moves the Fermi level in the static crystal's bands, which is crude at 10²¹ per cm³. Phonon drag and polarons are left out, and whether the crystal can be so doped or so heated isn't calculated.", "The remaining notes are on the crystal's structure and ground state.", "The gap in r²SCAN is typically 20 to 30% too narrow, by our tests."], "caution": "Some of these results are doubtful; see the notes after them.", "structure": {"cell": {"a": 4.811, "b": 8.594, "c": 7.036, "beta": 111.43}, "sites": [["Sn", "2a", 0, 0, 0], ["Se", "4e", 0.3616, 0.1509, 0.6883], ["O", "4e", 0.0827, 0.0646, 0.7433], ["O", "4e", 0.2782, 0.1567, 0.1984], ["O", "4e", 0.3493, 0.6538, 0.5794]], "relaxed_in": "r²SCAN", "starting_structure": "a calculated one from the Materials Project"}, "values": {"net_doping_per_cm3": [1e+18, 1e+19, 1e+20, 1e+21], "seebeck_coefficient_microvolt_per_K": {"300 K": [643, 445, 249, 79], "600 K": [718, 520, 323, 136], "900 K": [765, 566, 369, 178]}, "seebeck_coefficient_with_scattering_by_density_of_states_microvolt_per_K": {"300 K": [612, 414, 218, 46], "600 K": [676, 478, 280, 88], "900 K": [716, 518, 320, 126]}, "seebeck_coefficient_by_axis_microvolt_per_K": {"best conducting": {"300 K": [642, 444, 248, 84], "600 K": [726, 528, 331, 149], "900 K": [775, 576, 379, 188]}, "second": {"300 K": [633, 434, 239, 70], "600 K": [705, 506, 309, 122], "900 K": [748, 550, 352, 161]}, "third": {"300 K": [668, 469, 271, 85], "600 K": [725, 527, 328, 129], "900 K": [768, 570, 372, 179]}}, "conductivity_over_relaxation_time_1e18_per_ohm_m_s": {"300 K": [0.0099, 0.099, 0.99, 9.3], "600 K": [0.0089, 0.089, 0.88, 7.9], "900 K": [0.0073, 0.073, 0.72, 6.5]}, "conductivity_over_relaxation_time_by_axis_1e18_per_ohm_m_s": {"best conducting": {"300 K": [0.012, 0.12, 1.2, 12], "600 K": [0.011, 0.11, 1.1, 10], "900 K": [0.0098, 0.097, 0.97, 9.0]}, "second": {"300 K": [0.011, 0.11, 1.1, 9.3], "600 K": [0.0093, 0.092, 0.91, 7.6], "900 K": [0.0071, 0.071, 0.7, 6.0]}, "third": {"300 K": [0.0059, 0.06, 0.62, 7.0], "600 K": [0.0061, 0.061, 0.61, 5.6], "900 K": [0.0051, 0.051, 0.5, 4.5]}}, "fermi_level_below_the_valence_band_top_eV": {"300 K": [-0.13, -0.07, -0.01, 0.1], "600 K": [-0.32, -0.2, -0.08, 0.08], "900 K": [-0.53, -0.35, -0.17, 0.04]}, "conductivity_mass_in_electron_masses": {"300 K": [2.8, 2.8, 2.8, 3.0], "600 K": [3.2, 3.2, 3.2, 3.6], "900 K": [3.8, 3.9, 3.9, 4.3]}, "seebeck_mass_in_electron_masses": {"300 K": [3.2, 3.2, 3.1, 2.8], "600 K": [2.9, 2.9, 2.8, 2.7], "900 K": [2.7, 2.7, 2.7, 2.6]}, "highest_power_factor_over_relaxation_time_1e10_W_per_m_K2_s": {"300 K": 7.7, "600 K": 15, "900 K": 21}, "doping_at_that_power_factor_per_cm3": {"300 K": 3e+20, "600 K": 6e+20, "900 K": 1e+21}, "seebeck_coefficient_at_that_power_factor_microvolt_per_K": {"300 K": 151, "600 K": 171, "900 K": 178}, "gap_of_these_bands_eV": 4.94}, "ground_state": {"method": "r²SCAN", "program": "dft", "energy_above_hull_meV_per_atom": 0, "magnetic_order": "none"}, "notes_on_the_results": {"notes": ["The bands are r²SCAN's, corrected by a fit to HSE06's own levels at 37 k-points. Near the edges the fit misses a point that is left out of it by about 6 meV, on average.", "The bands have a gap of 4.94 eV, against a gap of 4.00 eV in r²SCAN with spin–orbit coupling.", "Within 0.3 eV of their top, the valence bands have maxima at Γ (one valley).", "The sums count the calculated bands' states within 1.2 eV of the band edges, with BoltzTraP2's limit on the Fermi function's argument (fd._FD_XMAX) set to 60. For the second set, our script finds the mean squared velocity at each energy in bins of 0.005 meV, on up to eight randomly shifted k-meshes.", "BoltzTraP2 interpolated the bands from 868 k-points that symmetry leaves distinct, and misses further points near the edges by about 1 meV. The crystal's lattice planes lie up to 8.6 Å apart, so each k-point near a band edge was put on a line of 12 across the zone, at right angles to those planes. As a check, the sums were repeated with lines of half as many, and with a Fourier series that is smoother from one line to the next, each time with other random shifts. That changes the given tables of Seebeck coefficients and conductivities by 2% or less, with a coefficient's size taken as at least 86 μV/K and at most 500.", "The highest power factor is sought among the dopings of 10¹⁷ to 10²¹ per cm³ that give the coefficient the carriers' own sign, and leave the Fermi level within 0.5 eV of the gap. At 900 K it is still rising at one of those limits."]}, "run_times": {"this_property": ["r²SCAN+SOC single point with band energies, 14 runs (18 atoms, 40 k-points): from 14 s (bands at 9 k-points) to 95 s (bands at 92 k-points) on 16 vCPUs, summing to 10 min.", "Gaussian-process model of a hybrid's correction to the bands, 3 runs: 2 to 3 s each on 4 vCPUs (AMD EPYC), summing to 7 s.", "HSE06+SOC single point with band energies, 2 runs (18 atoms, 12 k-points, light settings): 3.3 min (bands at 12 k-points) and 3.7 min (bands at 18 k-points) on 16 vCPUs (AMD EPYC).", "BoltzTraP2, band interpolation and Boltzmann transport, 3 runs (18 atoms, 10 bands): from 15 s to 18 s (both of those: 868 irreducible k-points) on 4 vCPUs (AMD EPYC), summing to 50 s.", "BoltzTraP2, band interpolation and search for valleys (18 atoms, 10 bands, 322 irreducible k-points): 4 s on 4 vCPUs (AMD EPYC).", "Together these used 4.6 vCPU-hours."]}}